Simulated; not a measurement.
{"formula": "MgHg4Te5", "space_group": "P3m1", "property": "lattice thermal conductivity", "of": {"temperature_K": 600}, "method": {"name": "the phonons' Boltzmann equation with three-phonon, four-phonon and isotope scattering but none by electrons, and wave-like tunnelling between branches, on forces from r²SCAN+rVV10", "program": "The DFT code, phono3py 4.13 and FourPhonon 1.3, with our own scripts for the force constants", "known_error": "In our tests near 300 K, some in PBEsol, crystals that were too anharmonic for this method or had imaginary modes came out at 0.3 to 4 times the measured value."}, "notes": ["Mg and Hg are ordered here on sites with like surroundings, over which a real sample may mix them at random. The conductivity is the ordered model's. Scattering by disorder is left out, so the disordered alloy's may be several times lower, above all where it mixes unlike masses.", "An element's sites are numbered in the order in which the structure lists them.", "The supercells' electrons are smeared by 0.2 eV, which weakens any anomaly that comes from the Fermi surface.", "Wavevectors q are in the reciprocal axes of the conventional cell.", "The values leave out spin–orbit coupling."], "caution": "Some of these results are doubtful; see the notes after them.", "structure": {"cell": {"a": 4.6, "c": 37.673}, "sites": [["Mg", "1a", 0, 0, 0], ["Mg", "1a", 0, 0, 0.1981], ["Hg", "1a", 0, 0, 0.397], ["Hg", "1a", 0, 0, 0.5982], ["Hg", "1a", 0, 0, 0.7995], ["Hg", "1b", "1/3", "2/3", 0.0978], ["Hg", "1b", "1/3", "2/3", 0.2962], ["Hg", "1b", "1/3", "2/3", 0.4976], ["Hg", "1b", "1/3", "2/3", 0.6989], ["Hg", "1b", "1/3", "2/3", 0.8998], ["Te", "1a", 0, 0, 0.1237], ["Te", "1a", 0, 0, 0.3218], ["Te", "1a", 0, 0, 0.5231], ["Te", "1a", 0, 0, 0.7243], ["Te", "1a", 0, 0, 0.9255], ["Te", "1b", "1/3", "2/3", 0.0225], ["Te", "1b", "1/3", "2/3", 0.2208], ["Te", "1b", "1/3", "2/3", 0.4224], ["Te", "1b", "1/3", "2/3", 0.6237], ["Te", "1b", "1/3", "2/3", 0.8247]], "relaxed_in": "r²SCAN+rVV10", "starting_structure": "a calculated one from the Alexandria database"}, "values": {"conductivity_W_per_m_K": null}, "ground_state": {"method": "r²SCAN+rVV10", "program": "dft", "energy_above_hull_meV_per_atom": 11, "magnetic_order": "none"}, "notes_on_the_results": {"notes": ["The conductivity isn't settled, since in displacements as large as thermal motion's at 600 K the cubic forces are 39.1% of the harmonic ones, and we trust force constants of the lattice at rest only up to 30%. The fitted force constants give no imaginary phonon.", "Its phonons' widths are on average 30.5% of their frequencies, counting none as over 100%, where we trust this perturbation theory only up to 8%. Without four-phonon scattering, whose calculated rates are unsure once they are so high, the mean width would be 8.6%. The solution itself came to 0.34 W/(m K), as a mean over directions. That and the figures below may be far off, and count as no values. In our tests, crystals that were too anharmonic mostly came out at 0.4 to 0.9 times their measured conductivities, but CuI at 4 times. The force constants were fitted to the forces in 70 randomly displaced supercells, without the long-range forces of Born charges, which need a gap.", "By direction, the solution came to 0.36 W/(m K) in the plane of a and b, and 0.32 along c.", "In r²SCAN+rVV10 the crystal has no gap, or one of under 0.1 eV. Heat that electrons carry, which is most of a good metal's, is left out, and so is their scattering of phonons. In our test, InAs, InSb and black phosphorus, whose calculated gaps are under 0.1 eV, came within 13% of their measured conductivities. Cu, TiC and θ-TaN came within 15% of the lattice's part in published calculations that have that scattering, but W was 4 times as high. Al was about 2 to 3.5 times as high as published even without it. TiN, HfN, TaC and NbC, which were checked for their high values, were 4 to 9 times as high as published lattice parts.", "The heat capacity is 1.19 MJ/(m³ K). In displacements as large as classical thermal motion's, the cubic forces are 39% of the harmonic ones. The strongest bonds set that figure, which says little of a loosely held atom. Over all the modes, most of which carry little heat, the phonons' widths are on average 30.5% of their frequencies, and would be 8.6% without four-phonon scattering. Four-phonon collisions make 53% of the scattering of those that carry the heat.", "Half of the heat is carried by phonons below 37 cm⁻¹, and nine tenths below 70, in a spectrum that reaches 268 and whose widest gap runs from 145 to 231. Half is carried by free paths of over 3.9 nm, in modes that hold 1.6% of the heat capacity. Half is carried by phonons that are faster than 1.3 km/s, and half by those that live longer than 2.7 ps. These medians follow whichever modes still carry the heat, so more scattering can raise them.", "By frequency, in steps of 10 cm⁻¹ from zero, the shares of the heat are 24, 15, 7, 7, 11, 14, 13 and 5%, with 5% above 80. By branch, counted from the lowest at each wavevector, the first 6 carry 11, 11, 4, 3, 8 and 0%, and the other 54 together 62%.", "These are the 8 modes with the largest shares of the heat on this mesh of 363 wavevectors, each with its number of equivalent wavevectors, its frequency, speed and lifetime, and their joint share: branch 5 at q = (0, 0, 1/3), ×2, 9 cm⁻¹, 3.1 km/s, 72 ps, 7.7%; branch 1 at q = (1/11, 0, 0), ×6, 8 cm⁻¹, 1.1 km/s, 29 ps, 4.2%; branch 2 at q = (0, 1/11, 1/3), ×6, 10 cm⁻¹, 1.3 km/s, 20 ps, 3.4%; branch 2 at q = (1/11, 0, 1/3), ×6, 10 cm⁻¹, 1.3 km/s, 19 ps, 3.2%; branch 2 at q = (0, 0, 1/3), ×2, 4 cm⁻¹, 1.2 km/s, 160 ps, 2.5%; branch 1 at q = (0, 0, 1/3), ×2, 4 cm⁻¹, 1.2 km/s, 160 ps, 2.5%; branch 1 at q = (0, 1/11, 1/3), ×6, 9 cm⁻¹, 0.94 km/s, 20 ps, 1.8%; branch 1 at q = (1/11, 0, 1/3), ×6, 9 cm⁻¹, 0.95 km/s, 14 ps, 1.3%. The modes nearest Γ also stand for the longer waves that the mesh misses, so their shares, and those of the lowest frequencies, depend on the mesh. The four-phonon rates are sampled at random, so the lifetime and share of a mode that is scattered mostly that way can be far off.", "It would be 146% higher without four-phonon scattering, the same with one isotope of each element, and the same by relaxation times. The rise without four-phonon scattering is more than those collisions' share suggests, partly since it rests on modes with little other scattering, which are sampled coarsely. Tunnelling between modes gives 43% of it, or 0.15 W/(m K), which is left out of the shares of the heat above. In grains of 100 nm, whose walls scatter every phonon, it is 0.32 W/(m K), or 94% as much. That includes 0.15 W/(m K) of tunnelling, which was calculated again with the walls' scattering added to the modes' widths. Of the heat in those grains, tunnelling aside, half is carried below 45 cm⁻¹ and nine tenths below 72, and the lowest three branches carry 22%. With tunnelling, the conductivity within such a grain is 0.34 W/(m K) along a, 0.34 along b and 0.26 along c. Tunnelling isn't calculated again for the mean values without four-phonon scattering and with one isotope of each element, but is held at 0.15 W/(m K).", "By the fitted force constants, the lowest optical mode at Γ is 10 cm⁻¹, moving the atoms mostly perpendicular to c, with 60% of its kinetic energy on Hg (13% on Hg3 and 13% on Hg5) and 39% on Te; and the lowest mode of the waves that double the cell, at A, is 5 cm⁻¹, moving the atoms mostly perpendicular to c, with 60% of its kinetic energy on Hg (13% on Hg2 and 11% on Hg6) and 39% on Te. Under 40 cm⁻¹ the fit can be off by tens of cm⁻¹, and can hide a weak instability. A mode can be low because its atoms are heavy, so these shares needn't show which atom is held most loosely.", "At 600 K its phonons are strongly damped. Heat then also shifts their frequencies, which is left out, and can change the value by a third or more. This cell is nearly made up of copies of a smaller one, whose branches it folds together, so tunnelling's share isn't settled. In our test, on structures that a learned potential relaxed and with its forces, practically pure MgO, Si and AlN in cells of 16 to 64 atoms got 11 to 25% less conductivity than in their own cells, and up to 22% of it counted as tunnelling, against under 1%.", "Its harmonic spectrum, by frozen waves, leaves it unsettled whether any mode is imaginary.", "The remaining notes are on the crystal's structure and ground state.", "The ground state's bands, in r²SCAN+rVV10, touch or overlap only slightly, and that functional can close a real gap."]}, "run_times": {"this_property": ["Drawing of randomly displaced supercells: 2 s on 4 vCPUs (AMD EPYC).", "r²SCAN+rVV10 single point, 74 runs: from 37 s (60 atoms, 9 k-points) to 2.3 min (100 atoms, 16 k-points) on 16 vCPUs (AMD EPYC), summing to 99 min.", "phono3py and FourPhonon, phonon Boltzmann transport with three-phonon scattering and randomly sampled four-phonon processes, after a fit of force constants to given forces (20 atoms, 363 three-phonon q-points): 6.8 min on 16 vCPUs (AMD EPYC).", "Together these used 28 vCPU-hours."]}}